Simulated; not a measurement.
{"formula": "K3ScCl6", "space_group": "P2_1/c", "property": "electric field gradients and quadrupole couplings", "method": {"name": "r²SCAN+rVV10", "program": "dft", "known_error": "In our tests on 74 crystals, 83 quadrupole couplings of various elements lay typically 10% from the measured ones, and within 25% four times in five, though small ones can be far off."}, "notes": ["The gradients are for atoms at rest. Vzz is the tensor's principal value of largest size. A coupling is the size of eQVzz/h, for the isotope's tabulated quadrupole moment Q (Stone, IAEA, INDC(NDS)-0833, 2021). A site's number counts its element's sites in the structure's order.", "The remaining notes are on the crystal's structure and ground state.", "The gap of a halide in r²SCAN+rVV10 is typically 25 to 35% too narrow, by our tests."], "structure": {"cell": {"a": 12.721, "b": 7.522, "c": 12.113, "beta": 109.75}, "sites": [["K", "4e", 0.1072, -0.0287, 0.3726], ["K", "4e", 0.3162, 0.5575, 0.2661], ["K", "4e", 0.3197, 0.0765, 0.1096], ["Sc", "2a", 0, 0, 0], ["Sc", "2d", 0.5, 0, 0.5], ["Cl", "4e", 0.1042, 0.2156, 0.5852], ["Cl", "4e", 0.1065, 0.5214, 0.3639], ["Cl", "4e", 0.1431, 0.6781, 0.646], ["Cl", "4e", 0.3415, 0.1991, 0.3915], ["Cl", "4e", 0.3565, 0.7192, 0.0056], ["Cl", "4e", 0.4992, 0.6329, 0.8099]], "relaxed_in": "r²SCAN+rVV10", "starting_structure": "a calculated one from the Materials Project"}, "values": {"sites": {"K1": {"Vzz_1e21_V_per_m2": 1.05, "asymmetry": 0.58, "isotope": "39K", "quadrupole_coupling_size_MHz": 1.54, "highest_NQR_line_MHz": 0.81}, "K2": {"Vzz_1e21_V_per_m2": 1.42, "asymmetry": 0.72, "isotope": "39K", "quadrupole_coupling_size_MHz": 2.07, "highest_NQR_line_MHz": 1.12}, "K3": {"Vzz_1e21_V_per_m2": 0.84, "asymmetry": 0.5, "isotope": "39K", "quadrupole_coupling_size_MHz": 1.22, "highest_NQR_line_MHz": 0.635}, "Sc1": {"Vzz_1e21_V_per_m2": 1.86, "asymmetry": 0.26, "isotope": "45Sc", "quadrupole_coupling_size_MHz": 9.9, "highest_NQR_line_MHz": 2.11}, "Sc2": {"Vzz_1e21_V_per_m2": -0.91, "asymmetry": 0.37, "isotope": "45Sc", "quadrupole_coupling_size_MHz": 4.84, "highest_NQR_line_MHz": 1.02}, "Cl1": {"Vzz_1e21_V_per_m2": 5.61, "asymmetry": 0.24, "Vzz_axis": "towards a neighbouring Sc", "isotope": "35Cl", "quadrupole_coupling_size_MHz": 11.1, "highest_NQR_line_MHz": 5.6}, "Cl2": {"Vzz_1e21_V_per_m2": 4.43, "asymmetry": 0.29, "Vzz_axis": "towards a neighbouring Sc", "isotope": "35Cl", "quadrupole_coupling_size_MHz": 8.75, "highest_NQR_line_MHz": 4.43}, "Cl3": {"Vzz_1e21_V_per_m2": 4.6, "asymmetry": 0.32, "Vzz_axis": "towards a neighbouring Sc", "isotope": "35Cl", "quadrupole_coupling_size_MHz": 9.09, "highest_NQR_line_MHz": 4.62}, "Cl4": {"Vzz_1e21_V_per_m2": 4.27, "asymmetry": 0.29, "Vzz_axis": "towards a neighbouring Sc", "isotope": "35Cl", "quadrupole_coupling_size_MHz": 8.43, "highest_NQR_line_MHz": 4.27}, "Cl5": {"Vzz_1e21_V_per_m2": 4.1, "asymmetry": 0.49, "Vzz_axis": "towards a neighbouring Sc", "isotope": "35Cl", "quadrupole_coupling_size_MHz": 8.09, "highest_NQR_line_MHz": 4.21}, "Cl6": {"Vzz_1e21_V_per_m2": 3.81, "asymmetry": 0.05, "Vzz_axis": "towards a neighbouring Sc", "isotope": "35Cl", "quadrupole_coupling_size_MHz": 7.52, "highest_NQR_line_MHz": 3.76}}}, "ground_state": {"method": "r²SCAN+rVV10", "program": "dft", "energy_above_hull_meV_per_atom": 0, "magnetic_order": "none"}, "notes_on_the_results": {"notes": ["By Löwdin's projections, Cl1's p orbital along the axis of Vzz holds 1.82 electrons, and the two across it 1.92 each on average; Cl2's p orbital along the axis of Vzz holds 1.81 electrons, and the two across it 1.91 each on average; Cl3's p orbital along the axis of Vzz holds 1.81 electrons, and the two across it 1.91 each on average. These counts move charge from anions to cations, so they compare only between sites with like neighbours, and to about 0.03 electron. In our tests an imbalance of under 0.2 electron followed the gradient poorly."]}, "run_times": {"this_property": ["r²SCAN+rVV10 single point with electric field gradients (40 atoms, 36 k-points): 28 s on 16 vCPUs (AMD EPYC).", "r²SCAN+rVV10 single point (40 atoms, 36 k-points): 42 s on 16 vCPUs (AMD EPYC).", "Together these used 19 vCPU-minutes."]}}